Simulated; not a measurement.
{"formula": "Rb3Li2AgF9", "space_group": "P-3m1", "property": "plasma frequency and Fermi velocity", "method": {"name": "r²SCAN", "program": "The DFT code and BoltzTraP2 26.3.1", "known_error": "In our tests on 28 metals, its plasma frequencies missed the measured ones by 13% in the median and were mostly too high, most of all in the magnets Fe and FeSn, at 1.7 and 2.6 times the measured."}, "notes": ["BoltzTraP2 interpolated the bands from 306 irreducible k-points. The sums over the Fermi surface are at 300 K, without spin–orbit coupling. The plasma frequency is Drude's, unscreened. All electrons are taken to have one mean free path λ, which isn't calculated. Correlations that make electrons heavier are left out.", "These are the figures of the magnetic order that is given, and can change much with that order.", "The remaining notes are on the crystal's structure and ground state.", "Without a U, r²SCAN can turn an insulating oxide or halide with moments into a metal.", "r²SCAN can give a metal moments that are too large, or that the real one lacks, and can choose the wrong order."], "caution": "The crystal's structure or ground state is in some doubt; see the notes after the results.", "values": {"plasma_frequency_eV": 0.56, "rms_fermi_velocity_1e5_m_per_s": 0.67, "resistivity_times_mean_free_path_1e-16_ohm_m2": 112, "lowest_plasma_frequency_eV": 0.26, "highest_plasma_frequency_eV": 0.67, "resistivity_times_mean_free_path_along_best_axis_1e-16_ohm_m2": 82.2, "resistivity_times_mean_free_path_along_worst_axis_1e-16_ohm_m2": 416, "spin_polarisation_of_current_percent": 100}, "structure": {"cell": {"a": 5.888, "c": 7.436}, "sites": [["Rb", "1a", 0, 0, 0], ["Rb", "2d", "1/3", "2/3", 0.3141], ["Li", "2d", "1/3", "2/3", 0.9044], ["Ag", "1b", 0, 0, 0.5], ["F", "3e", 0.5, 0, 0], ["F", "6i", 0.1597, 0.8403, 0.653]], "relaxed_in": "r²SCAN", "starting_structure": "a calculated one from the Alexandria database"}, "ground_state": {"method": "r²SCAN", "program": "dft", "energy_above_hull_meV_per_atom": 26, "magnetic_order": "ferromagnetic", "kind_of_order_is_decided_in_this_method": false}, "notes_on_the_results": {"notes": ["The plasma frequency is 0.67 eV in the ab plane and 0.26 along c, with a root mean square of 0.56.", "The resistivity times λ is 82.2 × 10⁻¹⁶ Ω m² in the ab plane and 416 along c, with a harmonic mean of 112.", "The mean plasma frequency is 0.56 eV for the majority spin and 0.00 eV for the minority spin, which add in squares. In these sums the two spins have 0.40 and 0.00 states per eV and atom. With one relaxation time, the current's spin polarisation is 100%, in favour of the majority spin.", "The remaining notes are on the crystal's structure and ground state.", "The magnetic order is undecided, since the lowest states are too close to rank with confidence.", "The Ag ions lie on a symmetry axis and, by a rough count from the net moment, may have their d level partly filled. Uniform strains that split it led to no clearly lower state, but no run started from a Jahn–Teller distortion that alternates from ion to ion. So r²SCAN could have missed a gap that needs such a distortion, or an order of the orbitals or charges.", "The ground state's Fermi level lies about 0.1 eV below a gap of about 0.5 eV, with 1 hole between them for every 15 atoms."]}, "run_times": {"this_property": ["r²SCAN single point with band energies, 5 runs (15 atoms, 486 k-points, spin-polarised): from 24 s (bands at 55 k-points) to 54 s (bands at 320 k-points) on 16 vCPUs (Intel Xeon), summing to 2.9 min.", "BoltzTraP2, band interpolation and Boltzmann transport, 3 runs (15 atoms, 8 bands): from 3 s (55 irreducible k-points) to 4 s (306 irreducible k-points) on 4 vCPUs (AMD EPYC), summing to 10 s.", "Together these used 47 vCPU-minutes."]}}